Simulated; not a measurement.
{"formula": "ZrTi3Ir4", "space_group": "P4/mmm", "property": "electric field gradients and quadrupole couplings", "method": {"name": "r²SCAN", "program": "our DFT code", "known_error": "In our tests on 74 crystals, none a known magnet or with a U, 83 quadrupole couplings lay typically 10% from the measured ones, but small ones can be far off, and in four salts with nearly degenerate d orbitals Fe's Mössbauer splittings were mostly 1.6 to 3 times too large."}, "notes": ["The gradients are for atoms at rest. Vzz is the tensor's principal value of largest size. A coupling is the size of eQVzz/h, for the isotope's tabulated quadrupole moment Q (Stone, IAEA, INDC(NDS)-0833, 2021). A site's number counts its element's sites in the structure's order. The gradients are calculated with harder PAW data than usual, which can change the gradients at elements other than Ir by about a tenth.", "Spin–orbit coupling is left out, which can move the gradients at and beside Ir. In our tests it moved some heavy elements' by next to nothing, and Bi's in Bi₂Se₃ by over half.", "The gradient at Ir is less sure than the known error says. In our repeats of gradients over 0.3 × 10²¹ V/m² that passed our other checks, our DFT code's and VASP's sizes differed by over a quarter at 17 of 48 sites of Ni and 12 of 44 of Ir, against 4% of all others.", "The remaining notes are on the crystal's structure and ground state.", "r²SCAN can give a metal moments that are too large, or that the real one lacks, and can choose the wrong order."], "caution": "Some of these results are doubtful; see the notes after them.", "values": {"sites": {"Zr": {"Vzz_1e21_V_per_m2": -4.38, "asymmetry": 0.03, "isotope": "91Zr", "quadrupole_coupling_size_MHz": 18.6, "highest_NQR_line_MHz": 5.59}, "Ti1": {"Vzz_1e21_V_per_m2": 0.44, "asymmetry": 0.04, "isotope": "49Ti", "quadrupole_coupling_size_MHz": 2.62, "highest_NQR_line_MHz": 0.562}, "Ti2": {"Vzz_1e21_V_per_m2": 0.88, "asymmetry": 0.01, "isotope": "49Ti", "quadrupole_coupling_size_MHz": 5.23, "highest_NQR_line_MHz": 1.12}, "Ti3": {"Vzz_1e21_V_per_m2": 0.79, "asymmetry": 0.02, "isotope": "49Ti", "quadrupole_coupling_size_MHz": 4.73, "highest_NQR_line_MHz": 1.01}}}, "structure": {"cell": {"a": 4.2, "c": 7.087}, "sites": [["Zr", "1a", 0, 0, 0], ["Ti", "1b", 0, 0, 0.5], ["Ti", "1c", 0.5, 0.5, 0], ["Ti", "1d", 0.5, 0.5, 0.5], ["Ir", "4i", 0, 0.5, 0.2756]], "relaxed_in": "r²SCAN", "starting_structure": "a calculated one from the Alexandria database"}, "ground_state": {"method": "r²SCAN", "program": "our DFT code", "energy_above_hull_meV_per_atom": 42, "magnetic_order": "antiferromagnetic"}, "notes_on_the_results": {"notes": ["At Ir, a coarser mesh of k-points changes the gradient by 19%.", "By Löwdin's projections, Ir's d orbitals hold 7.99 electrons, and dxy + dx²−y² − (dxz + dyz)/2 − dz² is +0.04, with z along the axis of Vzz. These counts move charge from anions to cations, so they compare only between sites with like neighbours, and to about 0.03 electron. A positive imbalance makes Vzz more positive, but uneven p orbitals, which aren't counted, often outweigh it.", "At Zr, Ti1, Ti2 and Ti3, a coarser mesh of k-points may change the gradient by up to a quarter, or by 0.04 × 10²¹ V/m² where it is small.", "The gradients are those of the magnetic state, whose order, uneven filling of the orbitals or slight distortion can give a site a gradient or an asymmetry that the structure's symmetry forbids. Where it makes a site's atoms differ, the largest is given. Vzz runs from ±1.61 to 1.76 at Ir. An NQR line leaves out the hyperfine field of that order, which would split it.", "Where the asymmetry is near 1, Vzz's sign and axis say little."]}, "run_times": {"this_property": ["Our DFT code, r²SCAN single point with electric field gradients, 2 runs (16 atoms, spin-polarised, 800 eV cutoff): 3.0 min (360 k-points) and 3.5 min (792 k-points) on 16 vCPUs.", "Our DFT code, r²SCAN single point (16 atoms, 360 k-points, spin-polarised): 50 s on 16 vCPUs (AMD EPYC).", "Together these used 1.9 vCPU-hours."]}}